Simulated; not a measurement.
{"title": "Selective deposition: binding and first reactions of Mo(CO)₆ [hexacarbonylmolybdenum] on amorphous SiO₂ with 4.1 OH per nm²", "notation": "A star marks what is bound to the surface. CO is carbonyl.", "series": [{"series": "Selective deposition: Mo(CO)₆ [hexacarbonylmolybdenum] on each surface", "what_changes": "the surface"}, {"series": "Selective deposition: each precursor on amorphous SiO₂ with 4.1 OH per nm²", "what_changes": "the precursor"}], "method": {"slab": "The slab was cut from a glass that the learned potential PET-MAD-S 1.6 quenched from the melt, and that r²SCAN+rVV10 relaxed to zero stress. Its lower part is held, and the cut bonds there are capped with H or OH. That potential chose which silanols to condense, and annealed the top, and r²SCAN+rVV10 then chose among several forms. For this record DFT relaxed all but the 34 held atoms of the slab's 101 (Si₂₉H₁₂O₆₀), in a periodic cell of 12.05 by 12.04 Å at 91° (1.45 nm²) that is 32.5 Å high.", "dft": "Plane-wave PAW DFT, with a cutoff of 540 eV (around which the plane waves fade out), the Γ point alone, Gaussian smearing of 0.01 eV and a dipole correction. Each gas is one molecule in a box, at the same cutoff. Structures were converged on r²SCAN+rVV10's own forces, to 0.03 eV/Å unless a doubt says otherwise, by our optimiser, in which a learned potential only chooses the next point. Each energy is then a single point with a search for lower electronic states, magnetic ones included. The values in HSE06-D3(BJ), optB88-vdW, rev-vdW-DF2 and ωB97M-V are such single points on r²SCAN+rVV10's structures, and not those methods' own minima or saddles.", "search_for_poses": "Poses of the whole molecule were proposed by the learned potential PET-MAD-S 1.6.0 and another learned potential, from 240 starts and by brief heating. DFT relaxed 6 of the lowest. The bound state is the lowest that stayed whole, of those and of the reactions' own starts, and a lower one may exist.", "search_for_reactions": "The sorts of reaction were chosen by rule, from the molecule's groups and the face's sites. Each was searched with the potential PET-MAD (PET-MAD-S 1.6, learned from r²SCAN without spin), with D3(BJ) added, from many docked starts at a few sites of each kind and from the lowest poses, by climbing from half-made bonds and by driving them. A second search with a learned potential proposed further paths. DFT followed the likeliest paths of the likeliest sorts, going by their tops and by how firmly their products are held. A product is its own path's, and a lower one may lie at another site. A saddle has a negative curvature in DFT, and was followed down on both sides. No barrier was searched for between the gas, the bound state and a path's own start. A lower path, or another reaction altogether, may exist.", "warnings": "The optimiser's points go through the program's interface for dynamics, which can warn of a trajectory's energy whenever the search jumps to an unrelated structure. A real change of electronic state at a given structure shows against its single point, and is then listed as a doubt.", "states": "All of these are r²SCAN+rVV10's, unless a key names another method. An atom's number is its place in the cell, and a bonded neighbour is any atom within about 1.3 times the sum of the covalent radii, which at a saddle can be a mere contact. Energies count from the surface before the step, with any arriving gas far away. An imaginary wavenumber is from DFT's curvature along a direction that the optimiser's model gave, so its size is a lower limit. A slab's gap and edges are those of the whole thin slab at its k-points, surface states and underside included, so they aren't the material's own. Where a molecule has no bound empty level, its LUMO is a state of its box. The dipole is the whole cell's, and is positive where its positive end is on top. Lists of vibrations hold the other atoms still, and so can give a smaller imaginary one. Positions are those of the molecule and the atoms that hold it, with the vacuum along +z."}, "known_errors": ["This method's transition states missed our check against measurements: r²SCAN+rVV10 put 18 of 19, mostly of small molecules on silicon and metals, lower against the gas than experiments do, and was off by 0.38 eV on average (76% of their mean size, or 3.7 decades in a rate at 250 °C), and rev-vdW-DF2 by 0.30 eV (59%). A second check judged r²SCAN+rVV10's mean errors by pass marks that we fixed beforehand. Its measurements are mostly of small molecules, and its desorptions mostly of weakly bound ones, near 200 K. The 55 free-energy barriers to desorption from metals were 22% off, mostly too high, which passes, but is no better than guessing one value for all (rev-vdW-DF2 was 30% off, mostly too low, and misses). Without Au and Ag r²SCAN+rVV10's error is 32%, which would miss. The 31 on bare oxides and graphite were 18% off, which passes (rev-vdW-DF2 was 29% off, and misses). The 20 prefactors of desorption were 1.5 decades off, mostly too high, which only just passes, but is no better than guessing one value for all. The 16 free-energy barriers to a first reaction on metals were 26% off, mostly too low, which misses (rev-vdW-DF2 was 26% off, mostly too low, and misses). The 14 free-energy barriers to a layer's decomposition on metals were 51% off, mostly too high, which misses, and is no better than guessing one value for all (rev-vdW-DF2 was 50% off, and misses). The worst was four times too high, in a perfect layer that left its fragments no free site, and 3 more layers gave no value. The 10 chances that a precursor reacts at a collision were 4.2 decades off, too high in 8, which misses, and is no better than guessing one value for all (rev-vdW-DF2 was 4.0 decades off, too high in 8, and misses). About half of those references are our estimates from the dose that saturates a face, whereas the calculation is for its best site. The 12 chances that H₂ or CH₄ reacts at a collision with a metal were 1.6 decades off, too high in 12, which passes (rev-vdW-DF2 was 1.0 decades off, too high in 10, and passes). The 43 full layers' densities were 27% off, which misses. On metals the outcome was right for 42 of 43 molecules that react on heating, and 18 of 27 that leave whole, which misses. Another 5 of its slowest cases hadn't ended. No rate was checked for a precursor of Mo, Ru or Hf, on a native oxide, or for any precursor on a layer.", "In r²SCAN+rVV10, 39 bound states moved by 0.02 eV on average (1% of the binding), and by 0.2 eV at most. The tops of 34 fastest reactions moved by 0.11 eV (11% of the barrier): four were lower by 0.1 to 0.5 eV, and three were higher, the worst by 0.8 and 1.2 eV. Once a slower reaction's top fell by 0.5 eV, which made it the fastest. Both searches share their potentials and their rules for sites, so they can miss the same path.", "Outside the rates, energies are electronic ones, extrapolated to no smearing, with no zero-point, thermal or entropy terms and no spin–orbit coupling. They hold for this slab and coverage, and the slab's size wasn't varied for this case.", "The face is one ideal slab, without steps, defects or impurities other than any that its description names, and it carries one such molecule in each cell.", "These are calculated steps on ideal slabs, and no forecast of whether or where a film grows, even where the methods agree. A rule that we built on such steps called 22 of 50 published cases of selective deposition rightly (44%), where always saying “no selectivity” gets 25.", "The SiO₂ slab isn't in its lowest form. The values here count from the slab as it was prepared, unless they say otherwise."], "doubts": ["This is one patch of 1.5 nm² of one glass, whose sites differ from each other and from other patches'. It has strained small rings, and hollows about 5 Å deep."], "binding": {"value": {"quantity": "adsorption energy, which is negative where it binds. With its sign turned it's the barrier to desorption, if none lies in the way of adsorption", "eV": {"r²SCAN+rVV10": -0.76, "HSE06-D3(BJ)": -0.89, "optB88-vdW": -0.95, "rev-vdW-DF2": -0.64, "ωB97M-V": -0.78}, "agreement": "The slab's 5 methods with dispersion agree on the sign, and span 0.31 eV, or 41% of r²SCAN+rVV10's value."}, "relaxed_poses_above_the_lowest_in_r²SCAN+rVV10_eV": "0.00, 0.00, 0.01, 0.01, 0.03, 0.28. These are the relaxations' own energies, before any search for a lower magnetic state.", "held_by": "2 hydrogen bonds between its O and the face's H", "shortest_distances_Å": {"its O to the face's H": 1.9}, "states": {"the surface alone": {"bonded_neighbours_Å": {"H93": "O92 0.96", "H101": "O100 0.96"}, "bader_charges_e": {"H93": 0.61, "H101": 0.62}, "gap_eV": {"r²SCAN+rVV10": 6.22, "HSE06-D3(BJ)": 7.34}, "band_edges_from_the_vacuum_eV": {"r²SCAN+rVV10": {"highest_filled": -8.15, "lowest_empty": -1.93}, "HSE06-D3(BJ)": {"highest_filled": -9.09, "lowest_empty": -1.75}}, "dipole_e_Å": -0.49}, "the free molecule": {"bonded_neighbours_Å": {"Mo102": "C111 2.05, C103 2.05, C109 2.05, C107 2.05, C105 2.05, C113 2.05", "O108": "C107 1.14"}, "bader_charges_e": {"Mo102": 1.45, "O108": -1.18}, "homo_lumo_gap_eV": {"r²SCAN+rVV10": 3.91, "HSE06-D3(BJ)": 4.64}}, "the bound molecule": {"bonded_neighbours_Å": {"H93": "O92 0.96", "H101": "O100 0.96", "Mo102": "C107 2.00, C105 2.05, C113 2.05, C111 2.07, C103 2.07, C109 2.09", "O108": "C107 1.16"}, "bader_charges_e": {"H93": 0.62, "H101": 0.64, "Mo102": 1.46, "O108": -1.24, "sum over the atoms from the gas": 0.0}, "gap_eV": {"r²SCAN+rVV10": 3.66, "HSE06-D3(BJ)": 4.4}, "dipole_e_Å": -0.56}}, "vibrations": {"method": "r²SCAN+rVV10, harmonic, with imaginary wavenumbers written as negative", "moving_atoms": "C6H2MoO6", "zero_point_energy_less_the_reactants_eV": 0.04, "wavenumbers_per_cm": [3744, 3634, 2168, 2093, 2080, 2053, 2047, 1923, 893, 807, 629, 624, 610, 541, 535, 520, 482, 476, 475, 458, 427, 416, 403, 385, 376, 369, 342, 341, 340, 249, 127, 106, 100, 95, 85, 82, 81, 74, 64, 45, 42, 36, 32, 25, 19]}, "positions_Å": "O92 -0.71 0.74 15.73; H93 -0.31 1.59 15.96; O100 -0.97 5.36 15.84; H101 -0.31 4.66 15.79; Mo102 3.77 4.30 16.87; C103 4.35 2.32 17.09; O104 4.60 1.24 17.30; C105 2.96 4.18 18.75; O106 2.49 4.13 19.78; C107 2.03 3.67 16.12; O108 1.01 3.29 15.72; C109 5.60 4.89 17.70; O110 6.57 5.19 18.19; C111 4.52 4.53 14.95; O112 4.88 4.72 13.88; C113 3.20 6.27 16.83; O114 2.88 7.37 16.87"}, "reactions": [{"sort": "loss of its CO to the gas", "equation": "Mo(CO)₆ → Mo(CO)₅* + CO", "reacting_bonds": {"where_the_path's_search_began": "at an OH bonded to one Si", "bonds_to_form": ["Mo102–O98"], "bonds_to_break": ["Mo102–C103"]}, "outcome": "One saddle was found on the path.", "values": [{"quantity": "barrier, from the bound molecule to the highest saddle", "eV": {"r²SCAN+rVV10": 1.13, "HSE06-D3(BJ)": 1.14, "optB88-vdW": 1.09, "rev-vdW-DF2": 1.16, "ωB97M-V": 0.99}, "agreement": "The slab's 5 methods with dispersion span 0.17 eV, or 15% of r²SCAN+rVV10's value."}, {"quantity": "energy of the highest saddle, from the reactants apart", "eV": {"r²SCAN+rVV10": 0.37, "HSE06-D3(BJ)": 0.25, "optB88-vdW": 0.14, "rev-vdW-DF2": 0.52, "ωB97M-V": 0.22}, "agreement": "The slab's 5 methods with dispersion agree on the sign, and span 0.38 eV, or 103% of r²SCAN+rVV10's value."}, {"quantity": "reaction energy with all the products on the surface, from the reactants apart", "eV": {"r²SCAN+rVV10": 0.15, "HSE06-D3(BJ)": 0.03, "optB88-vdW": -0.08, "rev-vdW-DF2": 0.32, "ωB97M-V": -0.06}, "agreement": "The slab's 5 methods with dispersion disagree on the sign, and span 0.40 eV, or 267% of r²SCAN+rVV10's value."}, {"quantity": "reaction energy with the by-product in the gas, from the reactants apart", "eV": {"r²SCAN+rVV10": 0.25, "HSE06-D3(BJ)": 0.16, "optB88-vdW": 0.06, "rev-vdW-DF2": 0.41, "ωB97M-V": 0.05}, "agreement": "The slab's 5 methods with dispersion agree on the sign, and span 0.36 eV, or 144% of r²SCAN+rVV10's value."}, {"quantity": "desorption energy of the by-product, which includes the surface's relaxation afterwards, with no barrier searched for", "eV": {"r²SCAN+rVV10": 0.11, "HSE06-D3(BJ)": 0.12, "optB88-vdW": 0.14, "rev-vdW-DF2": 0.09, "ωB97M-V": 0.11}, "agreement": "The slab's 5 methods with dispersion agree on the sign, and span 0.05 eV, or 45% of r²SCAN+rVV10's value."}], "states": [{"state": "the path's start", "is": "a minimum", "energy_eV": -0.76, "lengths_Å": {"Mo102–O98": 3.93, "Mo102–C103": 2.09}, "bonded_neighbours_Å": {"O98": "H99 0.98, Si74 1.60", "Mo102": "C113 2.00, C109 2.05, C111 2.05, C107 2.07, C105 2.07, C103 2.09", "C103": "O104 1.14, Mo102 2.09"}, "bader_charges_e": {"O98": -1.49, "Mo102": 1.46, "C103": 0.98, "sum over the atoms from the gas": 0.01}, "gap_eV": {"r²SCAN+rVV10": 3.67, "HSE06-D3(BJ)": 4.41}, "dipole_e_Å": -0.56}, {"state": "the saddle", "is": "a saddle", "energy_eV": 0.37, "lengths_Å": {"Mo102–O98": 2.88, "Mo102–C103": 3.02}, "angles_deg": {"C103–Mo102–O98": 61}, "imaginary_wavenumber_per_cm": 85, "bonded_neighbours_Å": {"O98": "H99 0.98, Si74 1.62", "Mo102": "C113 1.89, C109 2.05, C111 2.06, C107 2.06, C105 2.07", "C103": "O104 1.13"}, "bader_charges_e": {"O98": -1.49, "Mo102": 1.46, "C103": 1.17}, "gap_eV": {"r²SCAN+rVV10": 2.83, "HSE06-D3(BJ)": 3.57}, "dipole_e_Å": -0.6}, {"state": "the path's end", "is": "a minimum", "energy_eV": 0.15, "lengths_Å": {"Mo102–O98": 2.43, "Mo102–C103": 4.83}, "bonded_neighbours_Å": {"O98": "H99 0.99, Si74 1.64, Mo102 2.43", "Mo102": "C113 1.92, C107 2.03, C111 2.05, C105 2.06, C109 2.06, O98 2.43", "C103": "O104 1.13"}, "bader_charges_e": {"O98": -1.48, "Mo102": 1.47, "C103": 1.2}, "gap_eV": {"r²SCAN+rVV10": 3.04, "HSE06-D3(BJ)": 3.78}, "dipole_e_Å": -0.63}, {"state": "the surface after the step", "is": "a minimum", "lengths_Å": {"Mo102–O98": 2.44}, "bonded_neighbours_Å": {"O98": "H99 0.99, Si74 1.64, Mo102 2.44", "Mo102": "C113 1.92, C107 2.03, C111 2.05, C105 2.06, C109 2.07, O98 2.44"}, "bader_charges_e": {"O98": -1.48, "Mo102": 1.47}, "gap_eV": {"r²SCAN+rVV10": 3.05, "HSE06-D3(BJ)": 3.78}, "band_edges_from_the_vacuum_eV": {"r²SCAN+rVV10": {"highest_filled": -6.22, "lowest_empty": -3.17}, "HSE06-D3(BJ)": {"highest_filled": -6.56, "lowest_empty": -2.78}}, "dipole_e_Å": -0.63}, {"state": "the leaving gas", "is": "a molecule of CO", "bonded_neighbours_Å": {"C103": "O104 1.13"}, "bader_charges_e": {"C103": 1.21}, "homo_lumo_gap_eV": {"r²SCAN+rVV10": 7.82, "HSE06-D3(BJ)": 9.19}}], "vibrations_at_its_top": {"method": "r²SCAN+rVV10, harmonic, with imaginary wavenumbers written as negative", "moving_atoms": "C6HMoO6", "zero_point_energy_less_the_reactants_eV": -0.01, "wavenumbers_per_cm": [3518, 2175, 2135, 2062, 2035, 2026, 1848, 954, 637, 625, 618, 563, 562, 541, 534, 526, 480, 414, 401, 392, 387, 375, 362, 341, 230, 161, 155, 138, 112, 104, 96, 80, 76, 73, 62, 58, 54, 42, 33, 30, 26, -78]}, "positions_Å": {"the saddle": "Si74 7.39 1.89 14.87; O98 7.00 2.83 16.13; H99 7.45 3.71 16.10; Mo102 4.25 3.68 16.31; C103 6.37 5.24 17.78; O104 6.44 6.06 18.55; C105 4.20 1.67 16.81; O106 4.05 0.59 17.14; C107 4.40 3.30 14.29; O108 4.33 3.11 13.17; C109 3.78 4.06 18.27; O110 3.39 4.26 19.32; C111 4.16 5.69 15.90; O112 4.02 6.81 15.71; C113 2.38 3.56 16.04; O114 1.22 3.45 15.88", "the surface after the step": "Si74 7.41 1.90 14.85; O98 6.91 2.89 16.05; H99 7.39 3.76 16.02; Mo102 4.52 3.35 15.97; C105 4.16 1.51 16.83; O106 3.84 0.52 17.30; C107 4.42 2.62 14.08; O108 4.39 2.26 12.99; C109 4.65 4.24 17.83; O110 4.67 4.76 18.85; C111 4.65 5.19 15.07; O112 4.58 6.19 14.52; C113 2.61 3.57 15.96; O114 1.44 3.64 15.94"}}], "rates": {"about": "Rates are by transition-state theory, from each named method's energies on r²SCAN+rVV10's structures, with a value for each temperature. The spread is the range of the methods' logarithms. rev-vdW-DF2 and optB88-vdW are close kin, so their agreement shows little. Gases are ideal, with their translation, rigid rotation, symmetry number and spin. Calculated vibrations are r²SCAN+rVV10's harmonic ones, of the whole molecule and of the surface's light atoms that it engages. A small imaginary one counts as real, and any under 50 cm⁻¹ is raised to that. Every site is taken to cover 0.2 nm², to match the calculated one, to ignore its neighbours and to trap each molecule that strikes it while it's empty. Desorption follows from that by detailed balance. “At once” marks a constant over kT/h, about 10¹³ s⁻¹, where this theory fails and no spread is given. A reaction's rate is how fast an unreacted site is converted for good, if that were its only reaction. A product can fall back until its by-product leaves, or until a further step uses it up, which is assumed to take a second. Only the time that a site spends unreacted is counted, so a rate can exceed that step's. The rate includes the wait for a molecule, so it can't exceed the collisions, and methods that all reach that limit may still differ on the barrier. Tunnelling, other conformers and a weakly bound molecule's free gliding are left out, so the spread isn't the whole error. These are single steps on an ideal face, and not rates of growth.", "celsius": [150, 250, 350, 450], "gas_pressure_Pa": 10, "log10_collisions_with_a_site_per_second": [4.2, 4.2, 4.1, 4.1], "the_whole_molecule": {"vibrations": "calculated", "entropy_of_adsorption_J_per_mol_K_at_250_C_and_1_bar": -185, "desorption": {"log10_prefactor_per_second_at_250_C": 17.6, "arrhenius_activation_energy_eV_at_250_C": {"r²SCAN+rVV10": 0.64, "rev-vdW-DF2": 0.53, "optB88-vdW": 0.84, "HSE06-D3(BJ)": 0.78, "ωB97M-V": 0.67}, "log10_rate_constant_per_second": {"r²SCAN+rVV10": [9.9, 11.4, 12.3, 13.0], "rev-vdW-DF2": [11.3, 12.5, "at once", "at once"], "optB88-vdW": [7.5, 9.5, 10.8, 11.7], "HSE06-D3(BJ)": [8.3, 10.1, 11.3, 12.1], "ωB97M-V": [9.6, 11.1, 12.2, 12.9], "spread": [3.8, 3.0, null, null]}}, "log10_share_of_sites_taken_if_it_did_not_react": {"r²SCAN+rVV10": [-5.7, -7.2, -8.2, -9.0], "rev-vdW-DF2": [-7.1, -8.4, -9.2, -9.8], "optB88-vdW": [-3.3, -5.3, -6.6, -7.6], "HSE06-D3(BJ)": [-4.1, -6.0, -7.2, -8.0], "ωB97M-V": [-5.4, -7.0, -8.0, -8.8], "spread": [3.8, 3.1, 2.6, 2.2]}}, "reactions": [{"equation": "Mo(CO)₆ → Mo(CO)₅* + CO", "vibrations": "calculated", "over_its_transition_state_from_the_bound_molecule": {"log10_prefactor_per_second_at_250_C": 13.3, "arrhenius_activation_energy_eV_at_250_C": {"r²SCAN+rVV10": 1.11, "rev-vdW-DF2": 1.14, "optB88-vdW": 1.08, "HSE06-D3(BJ)": 1.12, "ωB97M-V": 0.98}, "log10_rate_constant_per_second": {"r²SCAN+rVV10": [0.0, 2.5, 4.3, 5.5], "rev-vdW-DF2": [-0.4, 2.2, 4.0, 5.3], "optB88-vdW": [0.4, 2.9, 4.5, 5.7], "HSE06-D3(BJ)": [-0.1, 2.4, 4.2, 5.4], "ωB97M-V": [1.6, 3.8, 5.3, 6.4], "spread": [2.0, 1.6, 1.3, 1.1]}}, "log10_reverse_rate_constant_per_second": {"r²SCAN+rVV10": [8.9, 9.4, 9.7, 10.0], "rev-vdW-DF2": [9.1, 9.6, 9.9, 10.1], "optB88-vdW": [8.9, 9.4, 9.8, 10.0], "HSE06-D3(BJ)": [8.9, 9.4, 9.8, 10.0], "ωB97M-V": [8.3, 8.9, 9.3, 9.7], "spread": [0.8, 0.7, 0.6, 0.4]}, "desorption_of_its_by_product": {"log10_rate_constant_per_second": {"r²SCAN+rVV10": ["at once", "at once", "at once", "at once"], "rev-vdW-DF2": ["at once", "at once", "at once", "at once"], "optB88-vdW": ["at once", "at once", "at once", 13.2], "HSE06-D3(BJ)": ["at once", "at once", "at once", "at once"], "ωB97M-V": ["at once", "at once", "at once", "at once"]}}, "log10_chance_that_a_colliding_molecule_reacts_before_it_leaves": {"r²SCAN+rVV10": [-9.9, -8.8, -8.1, -7.5], "rev-vdW-DF2": [-11.6, -10.3, -9.3, -8.6], "optB88-vdW": [-7.1, -6.6, -6.2, -5.9], "HSE06-D3(BJ)": [-8.4, -7.7, -7.1, -6.7], "ωB97M-V": [-8.0, -7.3, -6.8, -6.4], "spread": [4.5, 3.7, 3.1, 2.7]}, "log10_rate_per_site_per_second": {"r²SCAN+rVV10": [-5.7, -4.7, -4.0, -3.5], "rev-vdW-DF2": [-7.4, -6.1, -5.2, -4.5], "optB88-vdW": [-2.9, -2.5, -2.1, -1.8], "HSE06-D3(BJ)": [-4.2, -3.5, -3.0, -2.6], "ωB97M-V": [-3.8, -3.2, -2.7, -2.4], "spread": [4.5, 3.6, 3.1, 2.7]}}]}, "run_times": ["placing of the adsorbate's starts, by geometry alone: 2 s on 4 vCPUs (AMD EPYC).", "relaxations with a learned potential, and not DFT, 2 runs (114 atoms): 3 to 62 s each on one shared H100.", "anneals by molecular dynamics, and relaxations with a learned potential, and not DFT, 2 runs (112 to 114 atoms): 40 to 41 s each on one shared H100.", "search for poses with the learned potential PET-MAD-S 1.6.0 and D3 (114 atoms): 1,939 s on 16 vCPUs (AMD EPYC).", "r²SCAN+rVV10 relaxation, with the learned potential PET-MAD choosing the steps, 11 runs (101 to 114 atoms): 36 to 211 s each on 16 vCPUs (AMD EPYC).", "r²SCAN+rVV10 single point, with a search for lower electronic states, 9 runs (101 to 114 atoms): 46 to 93 s each on 16 vCPUs (AMD EPYC).", "r²SCAN+rVV10 relaxation of a molecule in the DFT code, with the learned potential PET-MAD choosing the steps, 2 runs (2 to 13 atoms): 14 to 85 s each on 8 vCPUs (AMD EPYC).", "r²SCAN+rVV10 single point of a molecule in the DFT code, with a search for lower electronic states, 2 runs (2 to 13 atoms): 11 to 46 s each on 8 vCPUs (AMD EPYC).", "search for the step's paths with the learned potential PET-MAD and D3(BJ) (114 atoms): 3,385 s on 16 vCPUs (AMD EPYC).", "first guesses at the step's saddles with the learned potential PET-MAD and D3(BJ) (114 atoms): 510 s on 16 vCPUs (AMD EPYC).", "searches for saddles and their ends with a learned potential, and not DFT, 3 runs (114 atoms): 40 to 410 s each on one shared H100.", "turning groups about their bonds, with no energies: 1 s on 4 vCPUs (AMD EPYC).", "checks of the proposed structures with the learned potential PET-MAD and D3(BJ) (114 atoms): 181 s on 8 vCPUs (AMD EPYC).", "r²SCAN+rVV10 search for saddles and their ends in the DFT code, with the learned potential PET-MAD choosing the steps (114 atoms): 1,351 s on 16 vCPUs (AMD EPYC).", "rev-vdW-DF2 single point of a molecule in the DFT code, with a search for lower electronic states, 2 runs (2 to 13 atoms): 11 to 25 s each on 8 vCPUs (AMD EPYC).", "optB88-vdW single point of a molecule in the DFT code, with a search for lower electronic states, 2 runs (2 to 13 atoms): 12 to 25 s each on 8 vCPUs (AMD EPYC).", "HSE06-D3(BJ) single point of a molecule in the DFT code, with a search for lower electronic states (13 atoms): 9 s on one H200.", "ωB97M-V single point of a molecule in the DFT code, with a search for lower electronic states (13 atoms): 17 s on one H200.", "HSE06-D3(BJ) single point of a molecule in the DFT code, with a search for lower electronic states (2 atoms): 10 s on 8 vCPUs (AMD EPYC).", "ωB97M-V single point of a molecule in the DFT code, with a search for lower electronic states (2 atoms): 24 s on 8 vCPUs (AMD EPYC).", "rev-vdW-DF2 single point, with a search for lower electronic states, 2 runs (101 to 114 atoms): 30 to 39 s each on 16 vCPUs (AMD EPYC).", "optB88-vdW single point, with a search for lower electronic states, 2 runs (101 to 114 atoms): 29 to 40 s each on 16 vCPUs (AMD EPYC).", "HSE06-D3(BJ) single point, with a search for lower electronic states, 2 runs (101 to 114 atoms): 13 to 18 s each on one H200.", "ωB97M-V single point, with a search for lower electronic states, 2 runs (101 to 114 atoms): 31 to 37 s each on one H200.", "rev-vdW-DF2 single points on 4 structures in the DFT code, with a search for lower electronic states (114 atoms): 215 s on 16 vCPUs (AMD EPYC).", "optB88-vdW single points on 4 structures in the DFT code, with a search for lower electronic states (114 atoms): 158 s on 16 vCPUs (AMD EPYC).", "HSE06-D3(BJ) single points on 4 structures in the DFT code, with a search for lower electronic states (114 atoms): 48 s on one H200.", "ωB97M-V single points on 4 structures in the DFT code, with a search for lower electronic states (114 atoms): 135 s on one H200.", "r²SCAN+rVV10 force constants by finite differences in the DFT code, 9 runs (101 to 114 atoms): 56 to 1,064 s each on 16 vCPUs (AMD EPYC, Intel Xeon).", "r²SCAN+rVV10 force constants by finite differences in the DFT code, 2 runs (2 to 13 atoms): 32 to 432 s each on 8 vCPUs (AMD EPYC)."]}